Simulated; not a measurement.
{"formula": "LaAu2O4", "space_group": "I4_1/a", "property": "relaxed structure and formation energy", "method": {"name": "r²SCAN", "program": "our DFT code", "known_error": "On oxides and halides in our tests, it missed measured formation enthalpies by 0.07 eV per atom and volumes by 1% on average. Its competing phases and elements may have used any of our builds. Put on one zero, their energies agreed within 0.13 meV per atom in nine of ten, but about one magnetic run in fifty ended in another state."}, "notes": ["A learned potential took the relaxation's first steps, and DFT finished it. No distortion of lower symmetry was looked for, except any that an order of spins or orbitals brings, so the crystal may be unstable against one.", "The values with spin–orbit coupling rest on a further run, with no atom moved and the spins started along c. All the others leave it out. In our tests on six compounds, our DFT code and VASP differed by 0.01 eV per atom on average in the coupling's effect on the formation energy.", "The hull is built from a list of measured and predicted phases of these elements, in the same method. Most of those were relaxed by a learned potential and then loosely by DFT, which in a few left the potential's cell as it was.", "In our tests the cohesive energies of 22 transition metals missed by 0.4 eV per atom on average, and a compound carries its elements' errors in proportion.", "The formation energy is relative to double hcp La, fcc Au and O₂ molecules.", "r²SCAN can choose the wrong magnetic order, or give one to a crystal that really has none."], "caution": "Some of these results are doubtful; see the notes after them.", "structure": {"origin_choice": 2, "cell": {"a": 6.181, "c": 10.34}, "sites": [["La", "4a", 0, 0.25, 0.125], ["Au", "8d", 0, 0, 0.5], ["O", "16f", 0.1539, 0.0516, 0.3233]], "relaxed_in": "r²SCAN", "before_relaxation": {"source": "a calculated one from the Alexandria database", "space_group": "I4_1/a", "origin_choice": 2, "cell": {"a": 6.223, "c": 10.494}, "sites": [["La", "4a", 0, 0.25, 0.125], ["Au", "8d", 0, 0, 0.5], ["O", "16f", 0.1563, 0.0519, 0.3232]]}}, "values": {"formation_energy_eV_per_atom": -1.477, "energy_above_hull_meV_per_atom": 56, "cohesive_energy_eV_per_atom": 4.64, "band_gap_eV": 0.74, "gap_is_direct": false, "least_direct_gap_eV": 0.76, "density_g_per_cm3": 10.04, "volume_Å3_per_atom": 14.11, "magnetic_order": "antiferromagnetic", "kind_of_order_is_decided_in_this_method": true, "net_moment_μB_per_formula_unit": 0.0, "formation_energy_with_spin_orbit_eV_per_atom": -1.493, "band_gap_with_spin_orbit_eV": 0.67, "dimensions_of_bonding": 3, "is_polar": false, "nearest_neighbours_Å": {"Au–O": 2.08, "La–O": 2.52}, "neighbours": {"La": "8 O (4 at 2.52 and 4 at 2.57 Å) [distorted LaO₈ triangular dodecahedron]", "Au": "4 O (2 at 2.08 and 2 at 2.10 Å) [AuO₄ square, angles 82 to 98°]", "O": "2 Au at 2.08 and 2.10 Å (108° apart) and 2 La at 2.52 and 2.57 Å"}, "shortest_distances_of_other_pairs_Å": {"Au–Au": 3.09, "La–Au": 3.69}, "lowest_mixture_of_other_formulas": [{"formula": "LaAu3O6", "space_group": "P-3m1", "share_of_atoms": 0.476, "formation_energy_eV_per_atom": -1.128, "structure_is_from": "our own calculations"}, {"formula": "LaAuO3", "space_group": "Pbcm", "share_of_atoms": 0.476, "formation_energy_eV_per_atom": -2.09, "structure_is_from": "the Materials Project"}, {"formula": "Au", "share_of_atoms": 0.048}], "energy_above_that_mixture_meV_per_atom": 56}, "notes_on_the_results": {"notes": ["Through its 8 O, La shares edges with 4 La and 4 Au, and corners with 8 Au. Through its 4 O, Au shares edges with 2 La, and corners with 4 La and 4 Au (Au–O–Au 108°).", "Another structure of this formula, one built by analogy with a form of LaCu₂O₄, in space group C2/c, is level with the crystal, and has nearly the same volume.", "In its magnetic order, a distortion strains the crystal by up to 2.1% and shifts atoms by up to 0.08 Å, which is averaged out in the structure that is given. Before that averaging, half of Au has 4 O (2 at 2.01 and 2 at 2.02 Å) and half has 4 O (2 at 2.15 and 2 at 2.19 Å).", "The band gap is indirect, from the zone-boundary point k = (0.5, 0, 0.5) to a point near k = (0.33, 0, 0.52). The least direct gap lies at a point near k = (0.33, 0, 0.52). Here k is in the reciprocal axes of the conventional cell.", "Without a U, the gap in r²SCAN of a compound with moments on an open d shell can be several times too narrow."]}, "run_times": {"relaxation_and_ground_state": ["The learned potential PET-MAD, first guess at the structure, which DFT may not use (14 atoms): 17 s on 4 vCPUs (Intel Xeon).", "Our DFT code, r²SCAN single point, 4 runs (14 atoms): from 11 s (5×5×5 k-mesh, light settings) to 22 s (5×5×5 k-mesh, spin-polarised, light settings) on 4 vCPUs (Intel Xeon), summing to 65 s.", "Our DFT code, r²SCAN single point, 9 runs (spin-polarised): from 8 s to 27 s (both of those: 28 atoms, 64 k-points, light settings) on 16 vCPUs, summing to 2.2 min.", "Our DFT code, r²SCAN relaxation, 2 runs (14 atoms, 200 k-points, spin-polarised): 8 s (4 steps) and 66 s (11 steps) on 16 vCPUs.", "Our DFT code, r²SCAN single point with band energies, 3 runs (14 atoms, spin-polarised): from 12 s (60 k-points, bands at 21 k-points) to 45 s (192 k-points, bands at 347 k-points) on 16 vCPUs (Intel Xeon), summing to 87 s.", "Our DFT code, r²SCAN+SOC single point with band energies (14 atoms, 60 k-points, bands at 21 k-points): 27 s on 16 vCPUs (Intel Xeon).", "Together these used 91 vCPU-minutes."]}}